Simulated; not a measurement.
{"formula": "La3Ag2Au", "space_group": "P4/mmm", "property": "relaxed structure and formation energy", "method": {"name": "r²SCAN", "program": "dft", "known_error": "On alloys and other crystals with few anions or none in our tests, it missed measured formation enthalpies by 0.05 eV per atom and volumes by 1.5% on average. Its competing phases and elements may have used any of our builds. Put on one zero, their energies agreed within 0.13 meV per atom in nine of ten, but about one magnetic run in fifty ended in another state."}, "notes": ["A learned potential took the relaxation's first steps, and DFT finished it. No distortion of lower symmetry was looked for, except any that an order of spins or orbitals brings, so the crystal may be unstable against one.", "The values with spin–orbit coupling rest on a further run, with no atom moved. All the others leave it out.", "The hull is built from a list of measured and predicted phases of these elements, in the same method. Most of those were relaxed by a learned potential and then loosely by DFT, which in a few left the potential's cell as it was.", "In our tests the cohesive energies of 22 transition metals missed by 0.4 eV per atom on average, and a compound carries its elements' errors in proportion.", "The states at the Fermi level are averaged over about 0.1 eV.", "A label such as La1 counts that element's sites, in the structure's order.", "The formation energy is relative to double hcp La, fcc Ag and fcc Au."], "structure": {"cell": {"a": 3.81, "c": 11.349}, "sites": [["La", "1a", 0, 0, 0], ["La", "2g", 0, 0, 0.3392], ["Ag", "2h", 0.5, 0.5, 0.166], ["Au", "1d", 0.5, 0.5, 0.5]], "relaxed_in": "r²SCAN", "before_relaxation": {"source": "a calculated one from the Alexandria database", "space_group": "P4/mmm", "cell": {"a": 3.793, "c": 11.526}, "sites": [["La", "1a", 0, 0, 0], ["La", "2g", 0, 0, 0.3389], ["Ag", "2h", 0.5, 0.5, 0.1662], ["Au", "1d", 0.5, 0.5, 0.5]]}}, "values": {"formation_energy_eV_per_atom": -0.454, "energy_above_hull_meV_per_atom": 26, "cohesive_energy_eV_per_atom": 3.95, "band_gap_eV": 0.0, "states_at_fermi_level_per_eV_per_atom": 0.76, "unenhanced_sommerfeld_coefficient_mJ_per_K2_per_mol_of_atoms": 1.79, "density_g_per_cm3": 8.36, "volume_Å3_per_atom": 27.46, "magnetic_order": "none", "formation_energy_with_spin_orbit_eV_per_atom": -0.462, "band_gap_with_spin_orbit_eV": 0.0, "states_at_fermi_level_with_spin_orbit_per_eV_per_atom": 0.76, "dimensions_of_bonding": 3, "is_polar": false, "nearest_neighbours_Å": {"La–Au": 3.25, "La–Ag": 3.29}, "neighbours": {"La1": "8 Ag at 3.29 Å and 6 La (4 at 3.81 and 2 at 3.85 Å)", "La2": "4 Au at 3.25 Å, 4 Ag at 3.34 Å and 6 La (1 at 3.65, 4 at 3.81 and 1 at 3.85 Å)", "Ag": "8 La (4 at 3.29 and 4 at 3.34 Å) and 5 Ag (1 at 3.77 and 4 at 3.81 Å)", "Au": "8 La at 3.25 Å [cube]"}, "shortest_distances_of_other_pairs_Å": {"Ag–Au": 3.79, "Au–Au": 3.81}, "lowest_mixture_of_other_formulas": [{"formula": "La4Ag3Au", "space_group": "Pm", "share_of_atoms": 0.667, "formation_energy_eV_per_atom": -0.427, "structure_is_from": "OQMD"}, {"formula": "La2AgAu", "space_group": "P2_1/m", "share_of_atoms": 0.333, "formation_energy_eV_per_atom": -0.585, "structure_is_from": "OQMD"}], "energy_above_that_mixture_meV_per_atom": 26}, "notes_on_the_results": {"notes": ["Another structure of this formula, one from Alexandria in space group Cmmm, lies 3 meV per atom below the crystal, which counts as a tie, and has nearly the same volume.", "No lower state came from starting with parallel or opposed spins. The first, coarse run had moments, which died in the relaxation."]}, "run_times": {"relaxation_and_ground_state": ["The learned potential PET-MAD, first guess at the structure, which DFT may not use (6 atoms): 13 s on 4 vCPUs (AMD EPYC).", "r²SCAN single point, 14 runs: from 7 s (6 atoms, 243 k-points, light settings) to 25 s (12 atoms, 100 k-points, spin-polarised, light settings) on 4 vCPUs, summing to 3.4 min.", "r²SCAN relaxation, 2 runs (6 atoms, 256 k-points, spin-polarised, 5 steps): 13 to 14 s each on 16 vCPUs.", "r²SCAN single point with band energies (6 atoms, 256 k-points, bands at 126 k-points): 16 s on 4 vCPUs (Intel Xeon).", "r²SCAN single point with density of states (6 atoms, 128 k-points, 1,024-point k-mesh for the density of states): 15 s on 4 vCPUs (Intel Xeon).", "r²SCAN+SOC single point with density of states (6 atoms, 128 k-points, 1,024-point k-mesh for the density of states): 22 s on 16 vCPUs (AMD EPYC).", "Together these used 30 vCPU-minutes."]}}